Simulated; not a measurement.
{"formula": "Ca3MgSn2", "space_group": "Ibam", "property": "relaxed structure and formation energy", "method": {"name": "r²SCAN", "program": "dft", "known_error": "On alloys and other crystals with few anions or none in our tests, it missed measured formation enthalpies by 0.05 eV per atom and volumes by 1.5% on average. Its competing phases and elements may have used any of our builds. Put on one zero, their energies agreed within 0.13 meV per atom in nine of ten, but about one magnetic run in fifty ended in another state."}, "notes": ["A learned potential took the relaxation's first steps, and DFT finished it. No distortion of lower symmetry was looked for, except any that an order of spins or orbitals brings, so the crystal may be unstable against one.", "The values with spin–orbit coupling rest on a further run, with no atom moved. All the others leave it out.", "The hull is built from a list of measured and predicted phases of these elements, in the same method. Most of those were relaxed by a learned potential and then loosely by DFT, which in a few left the potential's cell as it was.", "A label such as Ca1 counts that element's sites, in the structure's order.", "The formation energy is relative to fcc Ca, hcp Mg and grey Sn.", "Our list of phases has no other structure of this formula, so none was compared."], "caution": "Some of these results are doubtful; see the notes after them.", "structure": {"cell": {"a": 6.885, "b": 15.825, "c": 6.721}, "sites": [["Ca", "4a", 0, 0, 0.25], ["Ca", "8j", 0.2206, 0.3229, 0], ["Mg", "4b", 0.5, 0, 0.25], ["Sn", "8j", 0.24, 0.6217, 0]], "relaxed_in": "r²SCAN", "before_relaxation": {"source": "a calculated one from the Alexandria database", "space_group": "Ibam", "cell": {"a": 6.828, "b": 15.998, "c": 6.732}, "sites": [["Ca", "4a", 0, 0, 0.25], ["Ca", "8j", 0.2262, 0.3235, 0], ["Mg", "4b", 0.5, 0, 0.25], ["Sn", "8j", 0.2416, 0.6233, 0]]}}, "values": {"formation_energy_eV_per_atom": -0.634, "energy_above_hull_meV_per_atom": 74, "cohesive_energy_eV_per_atom": 3.05, "band_gap_eV": 0.46, "gap_is_direct": false, "least_direct_gap_eV": 0.52, "density_g_per_cm3": 3.46, "volume_Å3_per_atom": 30.51, "magnetic_order": "none", "formation_energy_with_spin_orbit_eV_per_atom": -0.635, "band_gap_with_spin_orbit_eV": 0.4, "least_direct_gap_with_spin_orbit_eV": 0.46, "dimensions_of_bonding": 3, "is_polar": false, "nearest_neighbours_Å": {"Mg–Sn": 3.04, "Ca–Sn": 3.12}, "neighbours": {"Ca1": "4 Sn at 3.12 Å, 6 Ca (2 at 3.36 and 4 at 3.79 Å) and 2 Mg at 3.44 Å", "Ca2": "5 Sn at 3.20 to 3.82 Å, 2 Mg at 3.60 Å and 6 Ca (2 at 3.79, 2 at 4.10 and 2 at 4.14 Å)", "Mg": "4 Sn at 3.04 Å, 2 Mg at 3.36 Å and 6 Ca (2 at 3.44 and 4 at 3.60 Å)", "Sn": "2 Mg at 3.04 Å and 7 Ca at 3.12 to 3.82 Å"}, "lowest_mixture_of_other_formulas": [{"formula": "Ca2Sn", "space_group": "Pnma", "share_of_atoms": 0.5, "formation_energy_eV_per_atom": -0.766, "structure_is_from": "the Materials Project"}, {"formula": "CaMgSn", "space_group": "Pnma", "share_of_atoms": 0.5, "formation_energy_eV_per_atom": -0.65, "structure_is_from": "the Materials Project"}], "energy_above_that_mixture_meV_per_atom": 74}, "notes_on_the_results": {"notes": ["With a gap as narrow as this crystal's, r²SCAN can put the wrong valley lowest, as it does in Ge.", "No moments survive from a start with parallel spins.", "The band gap is indirect, from Γ to a point near k = (0, 1, 0.13). The least direct gap lies at Γ. Here k is in the reciprocal axes of the conventional cell.", "In r²SCAN, a gap as narrow as this crystal's is often half the real one, or less."]}, "run_times": {"relaxation_and_ground_state": ["The learned potential PET-MAD, first guess at the structure, which DFT may not use (12 atoms): 12 s on 4 vCPUs (AMD EPYC).", "r²SCAN single point, 3 runs (12 atoms): from 9 s (32 k-points) to 22 s (32 k-points, spin-polarised) on 4 vCPUs (AMD EPYC), summing to 47 s.", "r²SCAN relaxation (12 atoms, 72 k-points, 4 steps): 8 s on 16 vCPUs (AMD EPYC).", "r²SCAN single point with band energies (12 atoms, 64 k-points, bands at 80 k-points): 17 s on 16 vCPUs (AMD EPYC).", "r²SCAN single point with band energies, 2 runs (12 atoms, 64 k-points): 18 s (bands at 22 k-points) and 19 s (bands at 32 k-points) on 4 vCPUs (AMD EPYC).", "r²SCAN+SOC single point with band energies (12 atoms, 32 k-points, bands at 11 k-points): 16 s on 16 vCPUs (AMD EPYC).", "Together these used 17 vCPU-minutes."]}}